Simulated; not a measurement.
{"formula": "Sr2Mg5Zn12", "space_group": "R-3m", "property": "Bader charges", "method": {"name": "r²SCAN, with Bader's analysis of the density", "program": "our DFT code", "known_error": "In our tests on over 100 crystals, our DFT code's and VASP's mean charges of an element differed by 0.01 e in the median, and by about 0.3 e at most, in perchlorates, where our DFT code's match a calculation with all the electrons."}, "notes": ["Sites are numbered by element in the order of the structure's list, and are given only where an element's atoms differ by 0.05 e or more.", "A Bader charge is not an oxidation state: in a salt it's usually smaller, and in an alloy it also counts how the atoms share the space.", "Our own script averages the atoms' charges, and gives any maximum of the density on a bond between two like atoms of a non-metal or metalloid to those atoms.", "Electrons between the atoms, as in an electride, count as an atom's unless the density has a maximum there."], "values": {"mean_charges_e": {"Sr": 1.33, "Mg": 1.41, "Zn": -0.8}, "charges_of_unlike_sites_e": {"Mg1": 1.31, "Mg2": 1.47, "Zn1": -0.77, "Zn2": -0.84}, "mean_basin_volumes_Å3": {"Sr": 19.6, "Mg": 7.3, "Zn": 23.3}, "electrons_outside_the_atoms_per_formula_unit": 0.05}, "structure": {"cell": {"a": 9.384, "c": 13.978}, "sites": [["Sr", "6c", 0, 0, 0.3445], ["Mg", "6c", 0, 0, 0.0994], ["Mg", "9d", 0.5, 0, 0.5], ["Zn", "18f", 0.2864, 0, 0], ["Zn", "18h", 0.1601, 0.8399, 0.4888]], "relaxed_in": "r²SCAN", "starting_structure": "a calculated one from the Alexandria database"}, "ground_state": {"method": "r²SCAN", "program": "our DFT code", "energy_above_hull_meV_per_atom": 57, "magnetic_order": "none"}, "notes_on_the_results": {"notes": ["The density has maxima away from the nuclei, whose 0.05 electrons per formula unit belong to no atom."]}, "run_times": {"this_property": ["Our DFT code, r²SCAN single point with Bader charges (19 atoms, 7×7×7 k-mesh): 15 s on 16 vCPUs (AMD EPYC)."]}}